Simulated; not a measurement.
{"formula": "AuGa2", "space_group": "Fm-3m", "property": "the elastic constants, and the bulk, shear and Young's moduli, in a hybrid", "method": {"name": "small strains in a hybrid, starting from the crystal as relaxed in PBE0", "program": "dft", "run_in": "PBE0", "in_general": "The crystal is strained slightly along each independent direction, in the hybrid that relaxed it and its own magnetic order. Each cell's atoms are relaxed on a coarse k-mesh, and r²SCAN's change of stress on a fine one corrects for that, except in a magnetic or correlated insulator, or where a strain nearly closes r²SCAN's gap. The moduli are Hill's means at 0 K. The DFT code relaxes the crystal and each strained cell's atoms, and gives the stresses. Our own scripts combine them and fit the constants.", "caveats": ["Those differ slightly, which adds to the error of any difference between the runs, and can by itself fail a check."]}, "caution": "Some of these results are doubtful; see the notes after them.", "values": {"bulk_modulus_in_GPa": null, "shear_modulus_in_GPa": null, "Young's_modulus_in_GPa": null}, "structure": {"cell": {"a": 6.115}, "sites": [["Au", "4a", 0, 0, 0], ["Ga", "8c", 0.25, 0.25, 0.25]], "relaxed_in": "PBE0", "starting_structure": "a measured one from the Crystallography Open Database"}, "notes_on_the_results": {"notes": ["There are no reliable elastic constants in PBE0. The stiffness against some strain depends too strongly on the k-mesh. With 512 k-points on the coarse mesh in place of 343, the bulk and shear moduli are 77.9 and 20.4 GPa, and single strains' stiffnesses move by up to 78%.", "A linear fit to the stresses all the same gives, in GPa, C₁₁ = 82.3, C₁₂ = 67.1, C₄₄ = 25.8 (atoms relaxed under strains of about 2%). Hill's mean of those gives a bulk modulus of 72.2 GPa and a shear modulus of 15.9 GPa. These numbers may be far off, and don't count as results."]}, "run_times": {"this_calculation": ["r²SCAN relaxation in a fixed cell for the elastic constants (3 atoms, 17×17×17 k-mesh, 1 step): 8 s on 4 vCPUs (AMD EPYC).", "r²SCAN relaxation in a fixed cell for the elastic constants, 2 runs (3 atoms, 17×17×17 k-mesh, 3 steps): 19 to 31 s each on 16 vCPUs.", "PBE0 relaxation in a fixed cell for the elastic constants, 2 runs (3 atoms, 7×7×7 k-mesh, 2 steps): 40 to 54 s each on 16 vCPUs.", "r²SCAN single point for the elastic constants, 4 runs (3 atoms): from 5 s (7×7×7 k-mesh) to 6 s (8×8×8 k-mesh) on 4 vCPUs (AMD EPYC), summing to 21 s.", "r²SCAN single point for the elastic constants, 2 runs (3 atoms, 17×17×17 k-mesh): 21 s each on 4 vCPUs (AMD EPYC).", "PBE0 single point for the elastic constants, 2 runs (3 atoms, 8×8×8 k-mesh): 38 s to 1.7 min each on 16 vCPUs (Intel Xeon).", "Together these used 81 vCPU-minutes."]}}